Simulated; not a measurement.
{"formula": "SrYInCl6", "space_group": "P-31c", "property": "effective masses", "method": {"name": "r²SCAN+rVV10 without spin–orbit coupling or phonons, as the bare bands' conductivity masses, averaged over each edge's carriers at 300 K", "program": "The DFT code and BoltzTraP2 26.3.1", "known_error": "In our tests against HSE06 with spin–orbit coupling, r²SCAN's mean masses were 8% off for the electrons of 12 semiconductors and 13% off for the holes of nine, which were mostly too light."}, "notes": ["A carrier's mass is the harmonic mean over directions.", "The distance to the next band is the least at one k-point, among the states within 0.1 eV of the edge.", "The remaining notes are on the crystal's structure and ground state.", "The gap of a halide in r²SCAN+rVV10 is typically 25 to 35% too narrow, by our tests."], "values": {"electron_mass_mₑ": 1.7, "electron_masses_by_direction_mₑ": {"in the ab plane": 2.4, "along c": 1.1}, "electron_density_of_states_mass_mₑ": 3.4, "effective_density_of_conduction_states_at_300_K_per_cm3": 1.6e+20, "conduction_bottom_at": "M", "distance_to_the_next_conduction_band_eV": 0.05, "hole_mass_mₑ": 1.1, "hole_masses_by_direction_mₑ": {"in the ab plane": 1.1, "along c": 1.0}, "hole_density_of_states_mass_mₑ": 1.0, "effective_density_of_valence_states_at_300_K_per_cm3": 2.6e+19, "valence_top_at": "Γ", "distance_to_the_next_valence_band_eV": 0.31}, "structure": {"cell": {"a": 7.307, "c": 12.51}, "sites": [["Sr", "2c", "1/3", "2/3", 0.25], ["Y", "2d", "2/3", "1/3", 0.25], ["In", "2b", 0, 0, 0], ["Cl", "12i", 0.0251, 0.3811, 0.6298]], "relaxed_in": "r²SCAN+rVV10", "starting_structure": "a calculated one from the Alexandria database"}, "ground_state": {"method": "r²SCAN+rVV10", "program": "dft", "energy_above_hull_meV_per_atom": 60, "magnetic_order": "none"}, "run_times": {"this_property": ["r²SCAN+rVV10 single point with band energies, 6 runs (18 atoms, 32 k-points): from 7 s (bands at 27 k-points) to 28 s (bands at 320 k-points) on 16 vCPUs (AMD EPYC), summing to 85 s.", "BoltzTraP2, band interpolation and Boltzmann transport (18 atoms, 8 bands, 243 irreducible k-points): 17 s on 4 vCPUs (AMD EPYC).", "Together these used 24 vCPU-minutes."]}}